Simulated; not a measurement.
{"formula": "La5Ni2Cu5", "space_group": "C2/m", "property": "relaxed structure and formation energy", "method": {"name": "r²SCAN", "program": "dft", "known_error": "On alloys and other crystals with few anions or none in our tests, it missed measured formation enthalpies by 0.05 eV per atom and volumes by 1.5% on average. Its competing phases and elements may have used any of our builds. Put on one zero, their energies agreed within 0.13 meV per atom in nine of ten, but about one magnetic run in fifty ended in another state."}, "notes": ["A learned potential took the relaxation's first steps, and DFT finished it. No distortion of lower symmetry was looked for, except any that an order of spins or orbitals brings, so the crystal may be unstable against one.", "The hull is built from a list of measured and predicted phases of these elements, in the same method. Most of those were relaxed by a learned potential and then loosely by DFT, which in a few left the potential's cell as it was.", "In our tests the cohesive energies of 22 transition metals missed by 0.4 eV per atom on average, and a compound carries its elements' errors in proportion.", "The states at the Fermi level are averaged over about 0.1 eV.", "A label such as La1 counts that element's sites, in the structure's order.", "The formation energy is relative to double hcp La, ferromagnetic fcc Ni and fcc Cu.", "Our list of phases has no other structure of this formula, so none was compared."], "structure": {"cell": {"a": 15.658, "b": 4.013, "c": 11.468, "beta": 131.97}, "sites": [["La", "2a", 0, 0, 0], ["La", "4i", 0.3018, 0, 0.4064], ["La", "4i", 0.3846, 0, 0.1875], ["Ni", "4i", 0.3864, 0, 0.7379], ["Cu", "2c", 0, 0, 0.5], ["Cu", "4i", 0.0693, 0, 0.3338], ["Cu", "4i", 0.2922, 0, 0.8517]], "relaxed_in": "r²SCAN", "before_relaxation": {"source": "a calculated one from the Alexandria database", "space_group": "C2/m", "cell": {"a": 15.654, "b": 4.06, "c": 11.507, "beta": 132.1}, "sites": [["La", "2a", 0, 0, 0], ["La", "4i", 0.3018, 0, 0.4086], ["La", "4i", 0.3828, 0, 0.1846], ["Ni", "4i", 0.387, 0, 0.7391], ["Cu", "2c", 0, 0, 0.5], ["Cu", "4i", 0.0671, 0, 0.3325], ["Cu", "4i", 0.2904, 0, 0.851]]}}, "values": {"formation_energy_eV_per_atom": -0.168, "energy_above_hull_meV_per_atom": 46, "cohesive_energy_eV_per_atom": 4.2, "band_gap_eV": 0.0, "states_at_fermi_level_per_eV_per_atom": 0.76, "unenhanced_sommerfeld_coefficient_mJ_per_K2_per_mol_of_atoms": 1.79, "density_g_per_cm3": 7.0, "volume_Å3_per_atom": 22.33, "magnetic_order": "none", "dimensions_of_bonding": 3, "is_polar": false, "nearest_neighbours_Å": {"Ni–Cu": 2.44, "Cu–Cu": 2.75, "La–Cu": 2.95, "La–Ni": 2.99}, "neighbours": {"La1": "4 Ni at 3.01 Å, 6 Cu (4 at 3.18 and 2 at 3.20 Å) and 2 La at 3.82 Å", "La2": "3 Ni (2 at 2.99 and 1 at 3.08 Å), 7 Cu at 2.99 to 3.22 Å and 7 La at 3.51 to 4.01 Å", "La3": "7 Cu at 2.95 to 3.39 Å, 1 Ni at 3.08 Å and 6 La (1 at 3.51, 1 at 3.90 and 4 at 4.01 Å)", "Ni": "3 Cu (2 at 2.44 and 1 at 2.54 Å) and 6 La (2 at 2.99, 2 at 3.01 and 2 at 3.08 Å)", "Cu1": "4 Cu (2 at 2.75 and 2 at 3.54 Å, the nearest two 180° apart) and 8 La (4 at 3.22 and 4 at 3.39 Å)", "Cu2": "2 Ni at 2.44 Å (111° apart), 1 Cu at 2.75 Å and 6 La at 2.95 to 3.20 Å", "Cu3": "1 Ni at 2.54 Å, 7 La at 3.02 to 3.20 Å and 1 Cu at 3.54 Å"}, "lowest_mixture_of_other_formulas": [{"formula": "LaCu2", "space_group": "P6/mmm", "share_of_atoms": 0.625, "formation_energy_eV_per_atom": -0.195, "structure_is_from": "the Materials Project"}, {"formula": "LaNi", "space_group": "Cmcm", "share_of_atoms": 0.271, "formation_energy_eV_per_atom": -0.264, "structure_is_from": "the Materials Project"}, {"formula": "La7Ni3", "space_group": "P6_3mc", "share_of_atoms": 0.104, "formation_energy_eV_per_atom": -0.2, "structure_is_from": "the Materials Project"}], "energy_above_that_mixture_meV_per_atom": 46}, "notes_on_the_results": {"notes": ["The relaxed crystal is itself among the listed phases, one from Alexandria.", "No lower state came from starting with parallel or opposed spins."]}, "run_times": {"relaxation_and_ground_state": ["The learned potential PET-OMat, first guess at the structure, which DFT may not use (12 atoms): 7 s on 4 vCPUs (AMD EPYC).", "r²SCAN single point, 4 runs (12 atoms): from 19 s (144 k-points, light settings) to 34 s (40 k-points, spin-polarised) on 4 vCPUs (AMD EPYC), summing to 1.7 min.", "r²SCAN single point, 10 runs: from 13 s (12 atoms, 135 k-points, spin-polarised, light settings) to 48 s (24 atoms, 72 k-points, spin-polarised, light settings) on 16 vCPUs (AMD EPYC), summing to 4.4 min.", "r²SCAN relaxation (12 atoms, 160 k-points, 5 steps): 23 s on 16 vCPUs (AMD EPYC).", "r²SCAN single point with band energies (12 atoms, 180 k-points, bands at 270 k-points): 36 s on 16 vCPUs (AMD EPYC).", "Together these used 94 vCPU-minutes."]}}